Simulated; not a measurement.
{"subject": "Diffusion of one Fe adatom at an A step (with a square microfacet) of Au(111)", "series": ["Adatoms at an A step (with a square microfacet) of Au(111), in which the adatom changes", "Fe adatoms at an A step (with a square microfacet) of metals' close-packed faces, in which the substrate's metal changes"], "substrate": "The cell has Au₈₀ and one adatom, in 11.60 × 11.96 Å at 90°, and is 24.9 Å high. It was cut from the fcc crystal (a = 4.101 Å in r²SCAN+rVV10), with close-packed rows along x, and its lowest 40 atoms are held. The slab is the vicinal (3 2 2) face, whose straight steps have no kinks and lie only four or five rows apart. The clean slab was relaxed in each semilocal method, also from one random shake, which found nothing lower by over 0.02 eV. No other reconstruction was tried, whatever the real face does.", "method": {"r²SCAN+rVV10": "Plane-wave PAW in the DFT code, with a cutoff of 510 eV (the middle of a smooth one), 3 × 3 k-points centred on Γ, Gaussian smearing of 0.15 eV extrapolated to zero, and a dipole correction. Spin is collinear, with a free moment. Each site and saddle is converged to 0.03 eV/Å on DFT's own forces, and each saddle's DFT curvature along its path is negative or nearly zero, unless a doubt says otherwise. Forces had an SCF tolerance of 1e-6 eV an atom, which is looser than the default. Each energy had the default, and the program's search for lower electronic states.", "PBEsol": "Converged in the same way at its own lattice constant (-0.4%), with a cutoff of 420 eV. Its points began at r²SCAN+rVV10's, and it had no search of its own for other sites or paths.", "RPBE": "Converged in the same way at its own lattice constant (+2.4%), with a cutoff of 420 eV. r²SCAN+rVV10's points didn't give its barriers, so it had a search of its own, from those paths.", "search": "The learned potential PET-OMat-S v1.0.0, corrected to this case's 45 r²SCAN+rVV10 points, proposed the structures. From 18 unlike places it found 6 sites and traced 6 paths between sites, and 3 exchanges with one surface atom, of which DFT followed the lowest if it came within about 0.6 eV of the hops. Every energy here is DFT's, but which sites a saddle joins, and the stability of each point in other directions, rest on that corrected potential.", "left_out": "The energies have no zero-point or thermal part, and no spin–orbit coupling. The cell is neutral, and the surface has no defects but those named."}, "known_errors": ["Against 5 measured barriers along steps, r²SCAN+rVV10's median error is 35% (0.27 eV), and against 10 measured Ehrlich–Schwoebel barriers it is 0.15 eV (120% of their mean size), with 0.68 eV the worst. PBEsol's are 39% and 136%, and RPBE's 30% and 98%. Always guessing the median measured value would err by 18% and 0.05 eV (44%), so both miss our marks. It was noticed afterwards that one measured descent probably counts from a trap at the step's brink. Counted so, r²SCAN+rVV10's median error falls to 0.10 eV (85%), which still misses. Real steps have kinks, at which descent can be easier. On flat faces, mostly of metals, r²SCAN+rVV10's barriers have a median error of 26% against 87 measurements, which misses our mark of 20%.", "Against 26 measured adsorption energies of metal atoms, nearly all on metals, r²SCAN+rVV10's median error is 26% (0.53 eV; always guessing the measured median gives 15%), and it binds too strongly in 21. That misses our mark of 10%.", "A harder search from other starts, begun on another potential, was made for 7 random cases of this sort (1 slower one had not ended, and may do worse). It changed none of 27 barriers by over 0.03 eV, and 1 more had a value in only one of the searches. Rearranged structures are only met by chance, and it met one over 0.1 eV below the usual search's lowest in none of those cases.", "In 4 random cases at steps, one more layer with a finer k-mesh and more vacuum changed barriers by a mean of 0.02 eV (4% of their mean size) and at most 0.05 eV, and adsorption energies by a mean of 0.01 eV (1% or less of their mean size) and at most 0.01 eV. It changed one case's Ehrlich–Schwoebel barriers by more, from +0.09 to -0.06 eV by a hop, and from -0.07 to -0.16 by exchange. Wider terraces weren't tried. "], "meanings": "An adsorption energy is from the clean slab and the free atom, and is negative where the atom binds. The terrace's hop runs along the step, between the first and second rows behind the edge's own, though here its highest saddle lies between the second and the third in r²SCAN+rVV10, PBEsol and RPBE. A barrier for descending counts from the lowest site at the brink, or from the terrace's if the brink has none. An Ehrlich–Schwoebel barrier is the descent's saddle less that of the terrace's hop. In an exchange the adatom takes the place of an atom of the edge, and pushes it out to the step's foot. Exchange on the terrace and along the foot isn't covered, though on some (100) faces it is the terrace's easier move.", "doubts": ["Some of these results are doubtful; see the notes after them."], "energies_eV": {"barrier for hopping on the terrace": {"r²SCAN+rVV10": 0.098, "PBEsol": 0.102, "RPBE": 0.119}, "barrier for hopping along the step's foot": {"r²SCAN+rVV10": 0.556, "PBEsol": 0.673, "RPBE": 0.536}, "barrier for descending by a hop": {"r²SCAN+rVV10": 0.475, "PBEsol": 0.576, "RPBE": 0.456}, "Ehrlich–Schwoebel barrier, by a hop": {"r²SCAN+rVV10": 0.328, "PBEsol": 0.408, "RPBE": 0.29}, "barrier for descending by exchange": {"r²SCAN+rVV10": 0.026, "PBEsol": 0.04, "RPBE": 0.003}, "Ehrlich–Schwoebel barrier, by exchange": {"r²SCAN+rVV10": -0.121, "PBEsol": -0.128, "RPBE": -0.163}, "energy at the step's foot, from the terrace": {"r²SCAN+rVV10": -0.855, "PBEsol": -0.958, "RPBE": -0.7}, "adsorption energy at the step's foot": {"r²SCAN+rVV10": -3.927, "PBEsol": -4.262, "RPBE": -3.116}, "adsorption energy in the rearranged structure": {"r²SCAN+rVV10": -4.027}}, "agreement_between_methods": ["The barrier for hopping along the step's foot spans 0.137 eV among these 3 methods, or 23% of their mean size.", "The adsorption energy at the step's foot spans 1.146 eV among these 3 methods, or 30% of their mean size.", "Of descent by a hop and descent by exchange, descent by exchange is lower in r²SCAN+rVV10, PBEsol and RPBE.", "They agree on the sign of each energy that more than one of them gives."], "rates_per_second": {"about": "At 25, 100, 250 and 400 °C, for crossing one copy of that saddle from the site that its barrier counts from, by transition-state theory with no tunnelling or recrossing. Every method takes r²SCAN+rVV10's prefactors, which treat the adatom alone, on a held slab, as a quantum harmonic oscillator. The prefactors haven't been checked against measurements, and an error of 0.1 eV in a barrier changes a rate 49-fold at 25 °C and 5.6-fold at 400 °C.", "hopping on the terrace": {"prefactor": "2.1e12, 2.1e12, 2.1e12, 2.1e12 (from vibrations of 2.0, 4.9 and 6.1 THz at the site, and 5.0 and 5.9 THz across the saddle)", "note": "The barrier is under 3 kT from 250 °C in r²SCAN+rVV10, PBEsol and RPBE. The motion is then no longer by separate hops, and the rate is only a scale.", "r²SCAN+rVV10": "4.6e10, 9.8e10, 2.3e11, 3.8e11", "PBEsol": "3.9e10, 8.6e10, 2.1e11, 3.5e11", "RPBE": "2.0e10, 5.1e10, 1.5e11, 2.6e11", "fastest_over_slowest": "2.3, 1.9, 1.6, 1.4"}, "hopping along the step's foot": {"prefactor": "3.9e12, 3.9e12, 3.8e12, 3.8e12 (from vibrations of 3.8, 4.7 and 5.4 THz at the site, and 4.0 and 6.2 THz across the saddle)", "r²SCAN+rVV10": "1.5e3, 1.2e5, 1.7e7, 2.6e8", "PBEsol": "1.6e1, 3.1e3, 1.3e6, 3.5e7", "RPBE": "3.4e3, 2.2e5, 2.6e7, 3.7e8", "fastest_over_slowest": "2.1e2, 71, 21, 11"}, "descending by a hop": {"prefactor": "3.4e12, 3.3e12, 3.3e12, 3.3e12 (from vibrations of 3.7, 4.2 and 5.9 THz at the site, and 4.8 and 5.7 THz across the saddle)", "r²SCAN+rVV10": "3.1e4, 1.3e6, 8.8e7, 9.2e8", "PBEsol": "6.1e2, 5.5e4, 9.4e6, 1.6e8", "RPBE": "6.6e4, 2.3e6, 1.3e8, 1.3e9", "fastest_over_slowest": "1.1e2, 42, 14, 7.9"}, "descending by exchange": {"prefactor": "2.1e12, 2.1e12, 2.1e12, 2.1e12 (assumed to be that for hopping on the terrace, so these rates may be tenfold off or more)", "note": "The barrier is under 3 kT from 25 °C in r²SCAN+rVV10, PBEsol and RPBE. The motion is then no longer by separate hops, and the rate is only a scale.", "r²SCAN+rVV10": "7.5e11, 9.2e11, 1.2e12, 1.3e12", "PBEsol": "4.4e11, 5.9e11, 8.5e11, 1.0e12", "RPBE": "1.8e12, 1.9e12, 1.9e12, 2.0e12", "fastest_over_slowest": "4.2, 3.2, 2.3, 1.9"}}, "sites_and_saddles_in_r²SCAN+rVV10": {"terrace site": {"nearest_neighbours_A": "1 Au at 2.47, 1 Au at 2.48, 1 Au at 2.76, 1 Au at 2.80", "distance_beyond_the_edge's_row_A": -4.8, "height_over_the_edge's_row_A": 1.92, "most_displaced_atom_of_the_slab": "Au, by 0.23 Å", "adatom's_Bader_charge_e": 0.7, "adatom's_Hirshfeld_moment_muB": 3.48, "cell's_moment_muB": 3.39, "change_in_the_work_function_eV": -0.46, "atoms_around_the_adatom_A": "Fe 0.00 0.00 0.00; Au -1.63 -0.36 -1.83; Au 1.63 -0.35 -1.83; Au 0.00 -2.56 -1.03; Au 0.00 2.00 -1.96; Au -2.94 -2.72 -1.21; Au 2.95 -2.72 -1.21; Au -2.93 2.08 -2.16; Au 2.94 2.08 -2.16"}, "saddle on the terrace": {"energy_over_the_terrace_site_eV": 0.098, "nearest_neighbours_A": "2 Au at 2.47, 1 Au at 2.73", "distance_beyond_the_edge's_row_A": -5.8, "height_over_the_edge's_row_A": 1.89, "most_displaced_atom_of_the_slab": "Au, by 0.31 Å", "adatom's_Bader_charge_e": 0.7, "adatom's_Hirshfeld_moment_muB": 3.51, "cell's_moment_muB": 3.51, "change_in_the_work_function_eV": -0.44, "adatom's_rough_share_of_the_motion_along_the_path": 0.8, "atoms_around_the_adatom_A": "Fe 0.00 0.00 0.00; Au -0.68 1.15 -2.08; Au 1.03 -1.60 -1.57; Au -1.96 -1.33 -1.36; Au 2.25 0.94 -1.79; Au -0.55 -3.78 -0.97; Au -3.52 1.01 -1.94; Au -0.55 -1.12 -4.01"}, "site at the brink": {"energy_over_the_terrace_site_eV": -0.049, "nearest_neighbours_A": "1 Au at 2.49, 2 Au at 2.52", "distance_beyond_the_edge's_row_A": -1.29, "height_over_the_edge's_row_A": 1.85, "most_displaced_atom_of_the_slab": "Au, by 0.33 Å", "adatom's_Bader_charge_e": 0.68, "adatom's_Hirshfeld_moment_muB": 3.54, "cell's_moment_muB": 3.57, "change_in_the_work_function_eV": -0.53, "atoms_around_the_adatom_A": "Fe 0.00 0.00 0.00; Au 0.00 -1.96 -1.53; Au -1.53 0.77 -1.84; Au 1.54 0.77 -1.84; Au -2.89 -1.67 -1.53; Au 2.90 -1.67 -1.53; Au 0.00 3.08 -2.36"}, "saddle of the descent by a hop": {"energy_over_the_terrace_site_eV": 0.425, "nearest_neighbours_A": "2 Au at 2.46", "distance_beyond_the_edge's_row_A": 1.13, "height_over_the_edge's_row_A": 1.58, "most_displaced_atom_of_the_slab": "Au, by 0.19 Å", "adatom's_Bader_charge_e": 0.6, "adatom's_Hirshfeld_moment_muB": 3.61, "cell's_moment_muB": 3.61, "change_in_the_work_function_eV": -0.52, "adatom's_rough_share_of_the_motion_along_the_path": 0.95, "atoms_around_the_adatom_A": "Fe 0.00 0.00 0.00; Au 1.61 0.71 -1.72; Au -1.62 0.71 -1.72; Au 0.00 3.09 -2.09; Au 1.44 -1.67 -3.40; Au -1.44 -1.67 -3.40; Au 0.00 0.75 -4.10"}, "saddle of the descent by exchange": {"energy_over_the_terrace_site_eV": -0.024, "nearest_neighbours_A": "1 Au at 2.43, 1 Au at 2.46, 1 Au at 2.69, 1 Au at 2.72", "distance_beyond_the_edge's_row_A": -0.73, "height_over_the_edge's_row_A": 1.43, "most_displaced_atom_of_the_slab": "Au, by 1.00 Å, with its neighbours 1 Fe at 2.43, 1 Au at 2.67, 1 Au at 2.71, 1 Au at 2.78 Å", "adatom's_Bader_charge_e": 0.74, "adatom's_Hirshfeld_moment_muB": 3.56, "cell's_moment_muB": 3.65, "change_in_the_work_function_eV": -0.35, "adatom's_rough_share_of_the_motion_along_the_path": 0.3, "atoms_around_the_adatom_A": "Fe 0.00 0.00 0.00; Au -1.06 -1.85 -1.17; Au 1.00 1.55 -1.63; Au 2.24 -0.96 -1.16; Au -1.92 1.26 -1.45; Au 0.81 -1.08 -3.54; Au -3.64 -1.02 -1.18"}, "site at the step's foot": {"energy_over_the_terrace_site_eV": -0.855, "nearest_neighbours_A": "2 Au at 2.54, 1 Au at 2.62, 1 Au at 2.66, 1 Au at 2.77", "distance_beyond_the_edge's_row_A": 2.28, "height_over_the_edge's_row_A": -0.27, "most_displaced_atom_of_the_slab": "Au, by 0.24 Å", "adatom's_Bader_charge_e": 0.79, "adatom's_Hirshfeld_moment_muB": 3.43, "cell's_moment_muB": 3.42, "change_in_the_work_function_eV": -0.17, "atoms_around_the_adatom_A": "Fe 0.00 0.00 0.00; Au -1.58 -0.22 -1.98; Au 1.61 -0.19 -1.96; Au -1.41 2.20 -0.09; Au 1.49 2.19 -0.08; Au 0.03 -2.48 -1.23; Au 0.03 2.23 -2.54; Au -2.90 -2.62 -1.41; Au 2.94 -2.61 -1.42"}, "saddle along the step's foot": {"energy_over_the_terrace_site_eV": -0.299, "nearest_neighbours_A": "1 Au at 2.46, 1 Au at 2.68, 1 Au at 2.69, 1 Au at 2.71", "distance_beyond_the_edge's_row_A": 3.1, "height_over_the_edge's_row_A": -0.26, "most_displaced_atom_of_the_slab": "Au, by 0.41 Å", "adatom's_Bader_charge_e": 0.75, "adatom's_Hirshfeld_moment_muB": 3.45, "cell's_moment_muB": 3.36, "change_in_the_work_function_eV": -0.26, "adatom's_rough_share_of_the_motion_along_the_path": 0.75, "atoms_around_the_adatom_A": "Fe 0.00 0.00 0.00; Au -0.01 0.63 -2.37; Au 1.43 -1.80 -1.38; Au -1.45 -1.79 -1.38; Au -0.01 2.70 -0.26; Au 2.91 0.55 -1.95; Au -2.93 0.55 -1.95; Au 2.87 2.92 -0.33; Au -2.89 2.92 -0.33"}, "rearranged structure": {"energy_over_the_terrace_site_eV": -0.955, "nearest_neighbours_A": "1 Au at 2.63, 1 Au at 2.64, 1 Au at 2.66, 2 Au at 2.76, 1 Au at 2.84, 1 Au at 2.88, 1 Au at 2.95", "distance_beyond_the_edge's_row_A": 0.07, "height_over_the_edge's_row_A": -0.18, "most_displaced_atom_of_the_slab": "Au, by 2.71 Å, with its neighbours 1 Fe at 2.66, 1 Au at 2.70, 1 Au at 2.71, 1 Au at 2.73, 1 Au at 2.96 Å", "adatom's_Bader_charge_e": 0.84, "adatom's_Hirshfeld_moment_muB": 3.34, "cell's_moment_muB": 3.34, "change_in_the_work_function_eV": -0.07, "atoms_around_the_adatom_A": "Fe 0.00 0.00 0.00; Au -1.42 0.10 -2.21; Au 1.48 0.06 -2.18; Au 1.44 -2.16 0.56; Au 1.40 2.37 -0.14; Au -1.40 2.38 -0.13; Au -2.84 0.02 0.17; Au -0.15 -2.38 -1.62; Au 2.93 0.08 0.29; Au 0.02 2.59 -2.66; Au -2.95 -2.39 -1.41"}}, "clean_surface": {"work_function_eV": {"r²SCAN+rVV10": 5.18, "PBEsol": 5.22, "RPBE": 4.96}}, "free_atom": {"moment_muB": {"r²SCAN+rVV10": 4.0, "PBEsol": 4.0, "RPBE": 4.0}}, "notes_on_the_results": {"doubts": ["The search met a structure in which the atom has gone beneath the surface, or displaced or reacted with its atoms, and which is 0.10 eV lower in r²SCAN+rVV10 and 0.22 eV lower in RPBE. So any barriers are those of a metastable adatom. In r²SCAN+rVV10 that structure is the exchange's end."]}, "run_times": ["r²SCAN+rVV10 relaxation of a bulk metal in the DFT code (1 atoms): 8 s on 8 vCPUs (AMD EPYC).", "r²SCAN+rVV10 relaxation of a clean slab (80 atoms): 955 s on 16 vCPUs (Intel Xeon).", "search for sites and paths on the learned potential PET-OMat-S v1.0.0 (81 atoms): 801 s on 8 vCPUs (Intel Xeon).", "r²SCAN+rVV10 single points that steer the search in the DFT code, 14 runs (81 atoms): 19 to 36 s each on one H100.", "search for sites and paths on the learned potential PET-OMat-S v1.0.0, corrected to the DFT points so far, 8 runs (81 atoms): 185 to 522 s each on 8 vCPUs (AMD EPYC, Intel Xeon).", "r²SCAN+rVV10 points that settle a minimum, and its search for lower states, in the DFT code, 5 runs (81 atoms): 41 to 77 s each on one H100.", "r²SCAN+rVV10 points that settle a saddle, and its search for lower states, in the DFT code, 5 runs (81 atoms): 57 to 83 s each on one H100.", "r²SCAN+rVV10 single point of a clean slab, with the search for lower states, in the DFT code (80 atoms): 823 s on 16 vCPUs (AMD EPYC).", "r²SCAN+rVV10 states of a free atom in the DFT code (1 atoms): 74 s on 8 vCPUs (AMD EPYC).", "r²SCAN+rVV10 single points for the adatom's vibrations in the DFT code, 6 runs (81 atoms): 57 to 92 s each on one H100.", "PBEsol relaxation of a bulk metal in the DFT code (1 atoms): 7 s on 8 vCPUs (AMD EPYC).", "PBEsol relaxation of a clean slab, 2 runs (80 atoms): 139 to 552 s each on 16 vCPUs (Intel Xeon).", "PBEsol single point of a clean slab, with the search for lower states, in the DFT code (80 atoms): 407 s on 16 vCPUs (AMD EPYC).", "PBEsol states of a free atom in the DFT code (1 atoms): 20 s on 8 vCPUs (AMD EPYC).", "PBEsol points that settle a minimum, and its search for lower states, in the DFT code, 3 runs (81 atoms): 33 to 42 s each on one H100.", "PBEsol points that settle a saddle, and its search for lower states, in the DFT code, 4 runs (81 atoms): 51 to 65 s each on one H100.", "RPBE relaxation of a bulk metal in the DFT code (1 atoms): 7 s on 8 vCPUs (AMD EPYC).", "RPBE relaxation of a clean slab, 2 runs (80 atoms): 68 to 495 s each on 16 vCPUs (AMD EPYC, Intel Xeon).", "RPBE single point of a clean slab, with the search for lower states, in the DFT code (80 atoms): 672 s on 16 vCPUs (Intel Xeon).", "RPBE states of a free atom in the DFT code (1 atoms): 76 s on 8 vCPUs (AMD EPYC).", "RPBE points that settle a minimum, and its search for lower states, in the DFT code, 6 runs (81 atoms): 33 to 65 s each on one H100.", "RPBE points that settle a saddle, and its search for lower states, in the DFT code, 4 runs (81 atoms): 50 to 67 s each on one H100.", "RPBE single points that steer the search in the DFT code, 9 runs (81 atoms): 14 to 26 s each on one H100."]}